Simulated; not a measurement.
{"formula": "Na5GeP3", "space_group": "P2_1/c", "property": "relaxed structure and formation energy", "method": {"name": "r²SCAN", "program": "dft", "known_error": "On compounds other than oxides and halides in our tests, it missed measured formation enthalpies by 0.06 eV per atom and volumes by 1.6% on average. Its competing phases and elements may have used any of our builds. Put on one zero, their energies agreed within 0.13 meV per atom in nine of ten, but about one magnetic run in fifty ended in another state."}, "notes": ["A learned potential took the relaxation's first steps, and DFT finished it. No distortion of lower symmetry was looked for, except any that an order of spins or orbitals brings, so the crystal may be unstable against one.", "The hull is built from a list of measured and predicted phases of these elements, in the same method. Most of those were relaxed by a learned potential and then loosely by DFT, which in a few left the potential's cell as it was.", "A label such as Na1 counts that element's sites, in the structure's order.", "The formation energy is relative to bcc Na, diamond Ge and black P (measured enthalpies usually start from red P or else from white P, which lies higher).", "The gap in r²SCAN is typically 20 to 30% too narrow, by our tests."], "caution": "Some of these results are doubtful; see the notes after them.", "structure": {"cell": {"a": 8.023, "b": 7.326, "c": 15.357, "beta": 121.38}, "sites": [["Na", "4e", 0.0607, 0.0053, 0.2418], ["Na", "4e", 0.2519, 0.5323, 0.584], ["Na", "4e", 0.3338, 0.6498, 0.2583], ["Na", "4e", 0.3408, 0.1636, 0.9191], ["Na", "4e", 0.413, 0.0164, 0.5877], ["Ge", "4e", 0.0141, 0.1427, 0.5865], ["P", "4e", 0.0206, 0.1868, 0.4336], ["P", "4e", 0.2632, 0.7376, 0.4191], ["P", "4e", 0.3112, 0.2358, 0.7272]], "relaxed_in": "r²SCAN", "before_relaxation": {"source": "a calculated one from the Materials Project", "space_group": "P2_1/c", "cell": {"a": 8.02, "b": 7.324, "c": 15.34, "beta": 121.46}, "sites": [["Na", "4e", 0.0616, 0.0063, 0.242], ["Na", "4e", 0.2519, 0.5327, 0.5843], ["Na", "4e", 0.333, 0.6484, 0.258], ["Na", "4e", 0.3408, 0.163, 0.9189], ["Na", "4e", 0.4137, 0.017, 0.5876], ["Ge", "4e", 0.0147, 0.143, 0.5866], ["P", "4e", 0.021, 0.1867, 0.4335], ["P", "4e", 0.2628, 0.7374, 0.4189], ["P", "4e", 0.3127, 0.2363, 0.7273]]}}, "values": {"formation_energy_eV_per_atom": -0.487, "energy_above_hull_meV_per_atom": 0, "cohesive_energy_eV_per_atom": 2.64, "band_gap_eV": 1.36, "gap_is_direct": false, "least_direct_gap_eV": 1.43, "density_g_per_cm3": 2.42, "volume_Å3_per_atom": 21.41, "magnetic_order": "none", "dimensions_of_bonding": 3, "is_polar": false, "nearest_neighbours_Å": {"Ge–P": 2.33, "Na–P": 2.85}, "neighbours": {"Na1": "5 P at 2.86 to 3.40 Å, 3 Na (1 at 3.12, 1 at 3.33 and 1 at 3.34 Å) and 2 Ge at 3.18 and 3.40 Å [1 more P at 3.71 Å]", "Na2": "5 P at 2.91 to 3.51 Å, 6 Na at 3.21 to 3.52 Å and 2 Ge at 3.36 and 3.44 Å", "Na3": "4 P (1 at 2.85, 2 at 2.86 and 1 at 2.88 Å) [NaP₄, with angles of 89 to 120°]", "Na4": "4 P at 2.88 to 3.00 Å [NaP₄ tetrahedron, angles 100 to 119°]", "Na5": "5 P at 3.01 to 3.26 Å, 4 Na at 3.24 to 3.31 Å and 2 Ge at 3.27 and 3.32 Å [1 more P at 3.64 Å]", "Ge": "4 P at 2.33 to 2.43 Å [GeP₄ tetrahedron, angles 94 to 115°]", "P1": "2 Ge at 2.40 and 2.43 Å (86° apart) and 7 Na at 2.85 to 3.40 Å", "P2 and P3": "1 Ge at 2.33 to 2.35 Å and 8 Na at 2.86 to 3.51 Å"}, "shortest_distances_of_other_pairs_Å": {"Ge–Ge": 3.3}, "lowest_mixture_of_other_formulas": [{"formula": "Na8GeP4", "space_group": "Fd-3m", "share_of_atoms": 0.722, "formation_energy_eV_per_atom": -0.494, "structure_is_by_analogy": true}, {"formula": "NaGeP", "space_group": "R3m", "share_of_atoms": 0.167, "formation_energy_eV_per_atom": -0.367, "structure_is_from": "OQMD"}, {"formula": "NaP", "space_group": "P2_1/c", "share_of_atoms": 0.111, "formation_energy_eV_per_atom": -0.514, "structure_is_by_analogy": true}], "energy_above_that_mixture_meV_per_atom": -12}, "notes_on_the_results": {"notes": ["Through its 4 to 5 P, each Na shares edges with 7 to 10 Na and 0 to 2 Ge, and corners with 11 to 14 Na (Na–P–Na 94 to 151°) and 2 to 5 Ge. Through its 4 P, Ge shares edges with 7 Na and 1 Ge, and corners with 16 Na.", "The NaP in the mixture lies 4 meV per atom below a measured form, which is in space group P2_12_12_1 (COD 1528277).", "Learned potentials relaxed some other structures of this formula and put them higher, and DFT didn't calculate them, so one may still be lower. The nearest is in space group Cc, and is estimated to lie about 30 meV per atom higher.", "The relaxed crystal is itself among the listed phases, one from the Materials Project, and the Materials Project or the COD lists a sample in its space group.", "No moments survive from a start with parallel spins.", "The band gap is indirect, from Γ to a point near k = (0.3, 0.38, −0.25). The least direct gap lies at a point near k = (0, 0.42, 0). Here k is in the reciprocal axes of the conventional cell."]}, "run_times": {"relaxation_and_ground_state": ["The learned potential PET-MAD, first guess at the structure, which DFT may not use (36 atoms): 10 s on 4 vCPUs (AMD EPYC).", "r²SCAN single point, 2 runs (36 atoms): 14 s (18 k-points, spin-polarised) and 16 s (60 k-points) on 16 vCPUs (AMD EPYC).", "r²SCAN relaxation (36 atoms, 18 k-points, 4 steps): 12 s on 16 vCPUs (AMD EPYC).", "r²SCAN single point with band energies, 3 runs (36 atoms, 18 k-points): from 13 s (bands at 9 k-points) to 28 s (bands at 45 k-points) on 16 vCPUs (AMD EPYC), summing to 56 s.", "Together these used 27 vCPU-minutes."]}}